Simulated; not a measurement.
{"formula": "MgCd4Te5", "space_group": "R3m", "property": "point defect", "of": {"defect": "Li on Cd's site", "site": ["Cd", "3a", 0, 0, 0.3991]}, "method": {"name": "r²SCAN+rVV10 supercell at one k-point, searched from several starting structures in PBEsol, corrected for its size, and set against HSE06's band edges", "program": "VASP 6.6.1, with our DFT code for the band edges and the permittivity, and pydefect 0.10.1 for the correction", "known_error": "Twenty-four acceptors' levels were 0.26 eV from measured ones on average, and mostly too deep; formation energies were 0.5 eV off for Schottky and Frenkel pairs, nearly all in halides, and a like calculation of neutral oxygen vacancies was 0.8 eV off."}, "notes": ["Charges from +1 to −1 were calculated, in a supercell of 70 atoms whose images lie 12.2 Å apart. There, at one mean-value k-point, away from Γ, VASP relaxed twelve defect structures with PBEsol, and then, with r²SCAN+rVV10, the best at each charge that the defect held. A relaxation stops, often at its first step in the second functional, once it is predicted to gain under 4 meV more in the first or 8 meV in the second, and that gain is counted. One that runs out of steps may have up to 50 meV left. The size correction (after Kumagai and Oba) uses a static permittivity of 9.6 to 9.8 by axis. Of three sites it is on the one that is lowest at a charge of −1, by 0.01 and 0.01 eV in PBEsol. Its other charges were started only there, and on another site its levels may differ. Of the four sites that Cd has, only three were calculated.", "Only the nearest neighbours are listed, so longer bonds may be left out.", "The remaining notes are on the crystal's structure and ground state.", "The gap in r²SCAN+rVV10 is typically 20 to 30% too narrow, by our tests.", "With spin–orbit coupling a gap in r²SCAN+rVV10 is usually too narrow, so it needn't be nearer the real one than the gap without."], "caution": "Some of these results are doubtful; see the notes after them.", "structure": {"cell": {"a": 4.601, "c": 56.287}, "sites": [["Mg", "3a", 0, 0, 0], ["Cd", "3a", 0, 0, 0.1998], ["Cd", "3a", 0, 0, 0.3991], ["Cd", "3a", 0, 0, 0.6001], ["Cd", "3a", 0, 0, 0.7995], ["Te", "3a", 0, 0, 0.1496], ["Te", "3a", 0, 0, 0.3488], ["Te", "3a", 0, 0, 0.5499], ["Te", "3a", 0, 0, 0.7493], ["Te", "3a", 0, 0, 0.9504]], "relaxed_in": "r²SCAN+rVV10", "starting_structure": "a calculated one from the Alexandria database"}, "values": {"host_band_gap_eV": 1.78, "stable_charges": [0, -1], "further_charges_may_be_stable": true, "transition_levels": [{"charges": "0/-1", "above_valence_band_eV": null, "below_conduction_band_eV": null}], "formation_energy_with_fermi_level_at_valence_band_top_eV": {"+1": 1.39, "0": null, "-1": 1.1}, "formation_energy_with_fermi_level_in_mid_gap_eV": 0.21, "growth_for_these_energies": {"favours_the_defect": "most", "chemical_potentials_from_elements_at_0_K_eV": {"Li": -1.72, "Cd": -0.94}, "in_equilibrium_with": ["solid CdTe from the Materials Project", "solid MgTe from the Materials Project", "solid Li₂Te from the Materials Project", "solid MgTe₂ from the Materials Project"]}}, "ground_state": {"method": "r²SCAN+rVV10", "program": "our DFT code", "energy_above_hull_meV_per_atom": 1, "magnetic_order": "none"}, "notes_on_the_results": {"notes": ["Aligned by the mean electrostatic potential, HSE06's valence-band top lies 0.23 eV below r²SCAN+rVV10's, and its conduction-band bottom 0.16 eV above r²SCAN+rVV10's, whose gap is 1.39 eV with the supercell's settings. These values leave out spin–orbit coupling, which narrows the ground state's gap by 0.26 eV. Unless it is said below, a deep level stays put while those edges move, so its depth changes by that edge's shift.", "The level (0/−1) isn't settled: at a charge of 0, the search for a trapped hole found only one that has at most a quarter of its orbital on any one atom, and whose depth this method can't give. It isn't known whether the defect can turn positive.", "At a charge of −1, it has 4 Te at 2.71 to 2.75 Å, where Cd had 4 Te at 2.82 Å.", "At a charge of +1 it or the atoms near it can rearrange, but the best such structure that was found misses being stable by 0.38 eV where it comes nearest: it has 4 Te at 2.63 to 2.85 Å, where Cd had 4 Te at 2.82 Å, and lies 0.5 Å off the site, and 2 Te atoms have moved 0.9 to 1.0 Å off their sites, and two Te have formed a bond of 2.82 Å.", "These energies put the crystal 1 meV per atom above its competing phases of other formulas, which is within the functional's error, so it is taken as level with them, which narrows the chemical potentials' range or fixes them.", "These further numbers aren't settled. At a charge of 0 the search for a trapped hole found one that is bound by 0.24 eV, but only 24% of it lies on its leading atom. The distortion that traps the hole costs 0.20 eV, so that its light would peak at 1.34 eV.", "These numbers aren't settled, and are only for information. With the Fermi level at the valence-band top, the formation energy came out at 1.01 eV or less at a charge of 0. A bound isn't a run's energy, but that of the next charge with a weakly bound carrier added.", "With the Fermi level less than 0.68 eV below the conduction-band bottom its energy is below zero, so it would form until it had pushed the Fermi level back."]}, "run_times": {"this_property": ["Our DFT code, r²SCAN single point, 2 runs (10 atoms): 10 s (25 k-points) and 19 s (128 k-points) on 4 vCPUs (AMD EPYC).", "Our DFT code, r²SCAN single point with band energies, 3 runs (10 atoms): from 15 s (25 k-points, bands at 7 k-points) to 30 s (64 k-points, bands at 4 k-points) on 4 vCPUs, summing to 71 s.", "Our DFT code, HSE06 single point (10 atoms, 49 k-points): 62 s on 16 vCPUs (AMD EPYC).", "Our DFT code, r²SCAN DFPT Γ-point phonons, permittivity and Born charges with their ground state (10 atoms, 100 k-points, further k-points of its own for the field's response): 2.1 min on 16 vCPUs (AMD EPYC).", "pydefect, finite-size charge corrections, 19 runs: 2 to 3 s each on 4 vCPUs (AMD EPYC), summing to 49 s.", "Its runs, timed or not, include those on the perfect crystal, and any on an element, but not those behind its hull of competing phases."]}}